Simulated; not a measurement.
{"formula": "Mg3Al2Si3O12", "space_group": "Ia-3d", "property": "a first look at the mean thermal expansion and, from orthorhombic up, each axis's", "method": {"name": "quasi-harmonic phonons in a learned potential, starting from the crystal as relaxed in r²SCAN", "program": "the learned potential PET-OMAD", "settings": {"potential": "PET-OMAD"}, "run_in": "PET-OMAD", "by_quantity": ["bulk modulus: PET-OMAD, Reuss's bound at 300 K, on a structure that the potential relaxed and DFT didn't", "Grüneisen parameter, linear thermal expansion: PET-OMAD, quasi-harmonic to first order, on a structure that the potential relaxed and DFT didn't, at 300 K", "heat capacity: PET-OMAD, quasi-harmonic to first order, at constant pressure, on a structure that the potential relaxed and DFT didn't, at 300 K", "mean linear thermal expansion: PET-OMAD, quasi-harmonic to first order, on a structure that the potential relaxed and DFT didn't"], "in_general": "The potential, not DFT, relaxes the crystal, whose phonons are calculated with it pulled and pushed. Grüneisen's relation gives the expansion, at the volume of 0 K. A potential's phonons can change erratically with strain. Which axis expands most is often wrong. The potential gives the forces and stresses. Our own scripts relax the crystal and take its compliance and force constants by finite differences, phonopy interpolates those, and the scripts sum over the modes.", "caveats": ["This first-order formula was chosen here over the full quasi-harmonic one because it matched measured expansions better, and this crystal may have been among those compared."]}, "values": {"mean_linear_thermal_expansion_at_300_K_by_a_learned_potential_in_10⁻⁶/K": 10.4, "mean_linear_thermal_expansion_from_300_to_1000_K_by_a_learned_potential_in_10⁻⁶/K": 12.4, "mean_Grüneisen_parameter_at_300_K_by_a_learned_potential": 1.68, "thermal_pressure_coefficient_at_300_K_by_a_learned_potential_in_MPa/K": 4.94, "Reuss_bulk_modulus_at_300_K_by_a_learned_potential_in_GPa": "154.7 (and 164.3 at 0 K without vibrations)", "heat_capacity_at_constant_pressure_at_300_K_by_a_learned_potential_in_J/(K·mol_of_atoms)": 17.1, "thermal_expansion_along_a_at_300_K_by_a_learned_potential_in_10⁻⁶/K": 10.4, "thermal_expansion_along_b_at_300_K_by_a_learned_potential_in_10⁻⁶/K": 10.4, "thermal_expansion_along_c_at_300_K_by_a_learned_potential_in_10⁻⁶/K": 10.4}, "structure": {"cell": {"a": 11.449}, "sites": [["Mg", "24c", 0.125, 0, 0.25], ["Al", "16a", 0, 0, 0], ["Si", "24d", 0.375, 0, 0.25], ["O", "96h", 0.033, 0.5506, 0.3467]], "relaxed_in": "r²SCAN", "starting_structure": "a measured one from the Crystallography Open Database"}, "notes_on_the_results": {"notes": ["Thermal expansion, quasi-harmonic to first order, in the learned potential PET-OMAD, which learned PBEsol. The potential itself relaxed the crystal, to 9.42 Å³ per atom, and every value here is for that structure, which DFT didn't relax. The phonons are on a dense mesh, with the crystal pulled and pushed a little. It leaves out electrons, spins, defects, melting and other changes of phase, and any anharmonicity beyond the modes' shift with strain.", "At 300 K the mean linear coefficient is 10.4 × 10⁻⁶/K. The mean coefficient is 4.6 at 100 K, 8.5 at 200 K, 11.5 at 400 K, 12.1 at 500 K, 12.8 at 700 K, 13.2 at 1000 K and 13.4 at 1300 K, and averages 12.4 from 300 to 1000 K. The modes and the stiffness are kept as at 0 K, so a real crystal's coefficient usually rises further when hot.", "At 300 K the coefficient is the mean Grüneisen parameter, 1.68, times the heat capacity, 2.93 J/(K cm³), over three times the bulk modulus, 157.9 GPa by Reuss's bound, all at the volume that zero-point motion gives at 0 K. The first two multiply to the thermal pressure coefficient, by which the pressure rises at fixed volume: 4.94 MPa/K.", "The lowest third of the modes, at 213 cm⁻¹ on average and with 46% of their kinetic energy on O, have a Grüneisen parameter of 2.41, and add 6.7 × 10⁻⁶/K to the mean coefficient. For the middle third (405 cm⁻¹, 66% on O) those are 1.15 and 2.6, and for the highest (769 cm⁻¹, 68% on O) 0.96 and 1.1.", "Zero-point motion changes the static crystal's volume by +1.07%, and warming to 300 K by a further +0.54%. That takes the bulk modulus from the static crystal's 164.3 GPa to 154.7. The heat capacity at 300 K is 16.8 J/(K·mol of atoms) at constant volume, and 17.1 at constant pressure."]}, "run_times": {"this_calculation": ["The learned potential PET-OMAD, relaxation (80 atoms): 18 s on 4 vCPUs (AMD EPYC).", "The learned potential PET-OMAD, relaxation, and quasi-harmonic phonons in supercells (80-atom unit cell): 2.4 min on 16 vCPUs (AMD EPYC).", "Together these used 40 vCPU-minutes."]}}